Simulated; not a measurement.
{"formula": "Y2Zn17", "space_group": "R-3m", "property": "electric field gradients and quadrupole couplings", "method": {"name": "r²SCAN", "program": "dft", "known_error": "In our tests on 74 crystals, 83 quadrupole couplings of various elements lay typically 10% from the measured ones, and within 25% four times in five, though small ones can be far off."}, "notes": ["The gradients are for atoms at rest. Vzz is the tensor's principal value of largest size. A coupling is the size of eQVzz/h, for the isotope's tabulated quadrupole moment Q (Stone, IAEA, INDC(NDS)-0833, 2021). A site's number counts its element's sites in the structure's order."], "caution": "Some of these results are doubtful; see the notes after them.", "structure": {"cell": {"a": 8.854, "c": 12.968}, "sites": [["Y", "6c", 0, 0, 0.3355], ["Zn", "6c", 0, 0, 0.0992], ["Zn", "9d", 0.5, 0, 0.5], ["Zn", "18f", 0.2955, 0, 0], ["Zn", "18h", 0.1626, 0.8374, 0.4866]], "relaxed_in": "r²SCAN", "starting_structure": "a measured one from the Crystallography Open Database"}, "values": {"sites": {"Y": {"Vzz_1e21_V_per_m2": -0.29, "asymmetry": 0.0}, "Zn1": {"Vzz_1e21_V_per_m2": -3.05, "asymmetry": 0.0, "Vzz_axis": "along c (towards a neighbouring Zn)", "isotope": "67Zn", "quadrupole_coupling_size_MHz": 9.01, "highest_NQR_line_MHz": 2.7}, "Zn2": {"Vzz_1e21_V_per_m2": -1.24, "asymmetry": 0.04, "Vzz_axis": "at 38° to its shortest bond (to Zn)", "isotope": "67Zn", "quadrupole_coupling_size_MHz": 3.67, "highest_NQR_line_MHz": 1.1}, "Zn3": {"Vzz_1e21_V_per_m2": -3.32, "asymmetry": 0.72, "Vzz_axis": "at 48° to its shortest bond (to Zn)", "isotope": "67Zn", "quadrupole_coupling_size_MHz": 9.79, "highest_NQR_line_MHz": 2.71}, "Zn4": {"Vzz_1e21_V_per_m2": 1.36, "asymmetry": 0.35, "Vzz_axis": "at 88° to its shortest bond (to Zn)", "isotope": "67Zn", "quadrupole_coupling_size_MHz": 4.01, "highest_NQR_line_MHz": 1.18}}}, "ground_state": {"method": "r²SCAN", "program": "dft", "energy_above_hull_meV_per_atom": 0, "magnetic_order": "none"}, "notes_on_the_results": {"notes": ["At Zn2, a coarser mesh of k-points changes the gradient by 9%.", "At Zn4, a coarser mesh of k-points changes the gradient by 7%.", "At Y, a coarser mesh of k-points may change the gradient by up to a quarter, or by 0.04 × 10²¹ V/m² where it is small."]}, "run_times": {"this_property": ["r²SCAN single point with electric field gradients, 2 runs (19 atoms): 16 s (704 k-points) and 20 s (400 k-points) on 16 vCPUs (AMD EPYC)."]}}